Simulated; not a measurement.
{"material": "amorphous Si₆₂C₂₀H₁₃O₅ at 2.374 g/cm³", "family": "covalent amorphous films", "design": {"base": "Si", "second": "C", "second_percent": 20, "third": "O", "third_percent": 5, "fourth": "H", "fourth_percent": 13, "packing": 100}, "nominal_atomic_percent": {"C": 20.0, "H": 13.0, "O": 5.0, "Si": 62.0}, "method": "One cell of this glass, which learned potentials quenched from the melt and DFT then relaxed. One cell's values scatter about the glass's. Springs hindered gas molecules from forming while it was hot, and O from bonding to C or H. The density is an input. So fast a quench leaves far more dangling bonds than a real film has, and the composition may really crystallise or unmix. VASP then calculated the cells in r²SCAN+rVV10 at one k-point, without spin. A cell counts as relaxed if no force is over 0.15 eV/Å. A learned potential proposes how the ions follow a strain or a field, and directions in which it slides are pinned. That can leave one cell's modulus a fifth too high. The moduli are Voigt's averages, an upper bound. Neighbours are counted within 0.4 Å of the sum of their covalent radii but not across four-membered rings, and their means are over the atoms other than hydrogen. The mean bond length averages each kind of bond's median, and leaves out bonds to hydrogen. The formation energy is from the elements' crystals and molecules, whose runs had their own cutoff and k-meshes, with no correction. The electrons' responses are plain r²SCAN's. The spectrum is of independent electrons on a finer mesh, with the empty bands raised by HSE06's shift. The index is at 633 nm, from ε∞ in a finite field, with that spectrum's dispersion. A defect's absorption can pull a cell's index below √ε∞.", "check_against_measurements": {"summary": "Against measurements on deposited films, at their measured densities, this method's mean error, and its root-mean-square error in a change, were: Young's modulus 15% high and 31% (9 cases, and 4 with no value); index 31% high and 76% (10 cases, and 7 with no value); dielectric constant κ 4% low and 23% (13 cases, and 1 with no value). Over amorphous materials of all sorts, they were 1% high and 2% for 50 bond lengths, and 1% high and 13% for 53 coordination numbers. The index did no better than predicting no change. No formation energy or thermal conductivity was compared.", "properties": {"Young's modulus": {"bar": "missed, with an error in a change of 31%, against a bar of 22% and 143% for predicting no change", "least_change_taken_as_resolved": "37%"}, "dielectric constant κ": {"bar": "missed, with an error in a change of 23%, against a bar of 15% and 40% for predicting no change", "least_change_taken_as_resolved": "27%"}, "mean bond length": {"bar": "missed, with an error in a change of 2.7% among films, against a bar of 2% and 22% for predicting no change", "least_change_taken_as_resolved": "4%"}, "mean coordination number": {"bar": "missed, with an error in a change of 13% (15% among films), against a bar of 10% and 69% for predicting no change", "least_change_taken_as_resolved": "17%"}}, "failed": {"refractive index": "an error in a change of 76%, against a bar of 3.5% and 18% for predicting no change"}}, "atoms_in_the_cell": {"C": 22, "H": 14, "O": 6, "Si": 68}, "density_g_per_cm3": 2.374, "youngs_modulus_gpa": 134.342, "mean_coordination": 3.875, "mean_bond_length_angstrom": 2.13, "formation_energy_ev_per_atom": -0.01, "pressure_gpa": -0.029, "bulk_modulus_gpa": 85.689, "shear_modulus_gpa": 54.227, "hse06_gap_between_levels_at_gamma_ev": 0.598, "failures": ["It gave no response to a field. Its ε∞ was very uneven or far too large, as a level in the gap can make it, and is left out."], "structure_from_the_learned_potential": {"cubic_cell_side_angstrom": 11.69, "positions_angstrom": {"C": [[3.695, 10.063, 10.063], [6.204, 11.576, 10.451], [9.419, 8.925, 4.406], [2.432, 9.645, 7.282], [11.441, 6.904, 5.54], [6.718, 8.938, 9.907], [0.942, 9.424, 4.322], [2.138, 1.167, 6.907], [8.477, 8.608, 7.414], [4.085, 6.655, 5.652], [3.312, 0.701, 7.857], [11.188, 9.739, 6.876], [5.598, 10.422, 7.409], [9.804, 2.092, 2.311], [9.76, 10.252, 9.704], [10.673, 0.69, 7.575], [0.9, 11.379, 9.247], [2.739, 7.259, 5.26], [1.913, 0.268, 5.642], [4.108, 9.791, 4.628], [10.185, 6.044, 5.826], [1.722, 4.723, 4.091]], "H": [[2.352, 2.196, 6.586], [10.019, 1.03, 2.217], [8.732, 2.215, 2.453], [2.409, 7.903, 6.079], [11.634, 1.963, 4.644], [10.295, 2.474, 3.199], [5.796, 1.563, 6.871], [10.493, 0.66, 6.503], [10.507, 5.135, 6.358], [4.819, 6.826, 4.859], [9.848, 1.221, 8.024], [3.48, 1.508, 8.585], [11.243, 7.607, 2.837], [1.134, 3.822, 4.292]], "O": [[9.267, 3.067, 7.411], [8.335, 1.292, 5.552], [6.705, 11.235, 4.348], [6.938, 3.368, 6.23], [9.182, 3.653, 4.851], [3.901, 0.746, 3.429]], "Si": [[2.24, 5.65, 7.576], [9.323, 7.033, 10.791], [11.152, 5.108, 1.186], [5.848, 9.897, 3.744], [6.755, 8.908, 6.708], [5.048, 1.047, 11.405], [2.597, 10.856, 8.728], [8.445, 2.829, 6.035], [3.562, 4.098, 4.167], [9.195, 5.689, 2.235], [6.677, 5.153, 8.943], [10.42, 9.108, 11.164], [8.917, 5.537, 9.113], [4.146, 9.483, 6.564], [0.443, 0.081, 11.014], [1.382, 10.487, 0.966], [1.132, 10.237, 6.022], [0.007, 6.371, 10.993], [1.558, 4.982, 9.669], [2.836, 8.361, 10.274], [3.691, 11.616, 4.876], [8.26, 11.485, 4.928], [6.847, 10.038, 11.505], [0.352, 10.772, 3.108], [1.367, 6.006, 5.392], [5.256, 9.567, 1.464], [3.637, 10.771, 0.215], [0.35, 3.08, 9.462], [2.634, 8.612, 3.971], [9.78, 11.659, 10.992], [9.439, 6.95, 7.376], [6.924, 1.352, 9.532], [7.73, 6.926, 0.892], [2.958, 2.093, 3.105], [2.024, 7.971, 8.132], [4.947, 7.488, 7.202], [7.175, 4.666, 1.457], [6.336, 4.858, 6.655], [2.545, 3.315, 1.059], [4.282, 6.68, 11.063], [0.756, 2.263, 11.611], [6.961, 6.073, 4.687], [8.482, 8.975, 9.253], [3.54, 4.442, 10.874], [9.099, 5.278, 4.5], [10.422, 2.936, 0.769], [5.825, 7.271, 9.448], [8.889, 2.179, 10.769], [4.081, 4.871, 6.308], [11.535, 7.908, 7.255], [1.168, 8.274, 0.203], [5.482, 3.321, 10.061], [9.609, 10.471, 3.248], [5.451, 5.343, 2.953], [1.051, 1.085, 4.17], [6.761, 2.663, 0.249], [8.936, 10.227, 0.956], [9.785, 3.433, 8.953], [0.673, 1.24, 8.128], [11.164, 8.171, 4.22], [11.005, 10.757, 8.406], [4.9, 0.395, 6.84], [2.467, 7.342, 1.98], [9.413, 9.721, 6.157], [1.535, 5.163, 2.286], [5.478, 10.256, 9.304], [4.787, 7.234, 1.561], [7.505, 8.356, 4.474]]}}, "structure_relaxed_by_dft": {"cubic_cell_side_angstrom": 11.69, "positions_angstrom": {"C": [[3.702, 10.063, 10.064], [6.267, 11.55, 10.457], [9.435, 8.929, 4.4], [2.435, 9.642, 7.296], [11.446, 6.912, 5.555], [6.715, 8.897, 9.888], [0.936, 9.436, 4.338], [2.128, 1.184, 6.914], [8.489, 8.629, 7.402], [4.097, 6.637, 5.693], [3.307, 0.717, 7.868], [11.2, 9.754, 6.888], [5.603, 10.457, 7.399], [9.771, 2.051, 2.326], [9.791, 10.217, 9.749], [10.625, 0.681, 7.633], [0.909, 11.388, 9.254], [2.752, 7.258, 5.279], [1.904, 0.275, 5.651], [4.112, 9.79, 4.617], [10.177, 6.053, 5.821], [1.715, 4.715, 4.11]], "H": [[2.344, 2.215, 6.588], [10.018, 0.994, 2.203], [8.685, 2.139, 2.437], [2.416, 7.914, 6.085], [11.644, 2.016, 4.684], [10.229, 2.417, 3.242], [5.755, 1.629, 6.811], [10.4, 0.657, 6.57], [10.488, 5.132, 6.353], [4.812, 6.761, 4.87], [9.818, 1.201, 8.139], [3.481, 1.508, 8.615], [11.279, 7.579, 2.839], [1.122, 3.815, 4.323]], "O": [[9.29, 3.092, 7.375], [8.37, 1.298, 5.519], [6.706, 11.243, 4.334], [6.966, 3.358, 6.175], [9.214, 3.658, 4.815], [3.866, 0.749, 3.418]], "Si": [[2.257, 5.631, 7.581], [9.364, 7.024, 10.771], [11.157, 5.096, 1.185], [5.849, 9.895, 3.743], [6.772, 8.947, 6.691], [5.127, 1.033, 11.424], [2.6, 10.867, 8.732], [8.478, 2.831, 5.996], [3.563, 4.088, 4.166], [9.205, 5.695, 2.213], [6.666, 5.116, 8.911], [10.43, 9.114, 11.239], [8.906, 5.548, 9.09], [4.153, 9.494, 6.57], [0.444, 0.126, 11.019], [1.388, 10.523, 0.971], [1.134, 10.253, 6.038], [0.057, 6.31, 10.959], [1.619, 4.92, 9.671], [2.816, 8.356, 10.294], [3.675, 11.609, 4.863], [8.261, 11.492, 4.914], [6.873, 9.992, 11.499], [0.361, 10.803, 3.121], [1.372, 6.007, 5.403], [5.282, 9.576, 1.461], [3.65, 10.792, 0.2], [0.338, 3.081, 9.456], [2.63, 8.615, 3.987], [9.767, 11.668, 11.01], [9.428, 6.96, 7.354], [6.951, 1.284, 9.441], [7.754, 6.94, 0.862], [2.936, 2.106, 3.104], [2.023, 7.959, 8.147], [5.002, 7.522, 7.17], [7.144, 4.694, 1.453], [6.345, 4.823, 6.63], [2.527, 3.323, 1.055], [4.277, 6.678, 11.061], [0.733, 2.294, 11.63], [6.965, 6.086, 4.691], [8.501, 8.934, 9.256], [3.596, 4.42, 10.909], [9.106, 5.283, 4.477], [10.396, 2.929, 0.798], [5.8, 7.233, 9.435], [8.899, 2.212, 10.749], [4.082, 4.82, 6.31], [11.536, 7.921, 7.257], [1.111, 8.295, 0.186], [5.476, 3.271, 9.98], [9.614, 10.476, 3.243], [5.432, 5.397, 2.948], [1.036, 1.112, 4.194], [6.79, 2.717, 0.211], [8.929, 10.239, 0.975], [9.78, 3.454, 8.926], [0.654, 1.243, 8.132], [11.179, 8.163, 4.214], [11.011, 10.746, 8.436], [4.887, 0.436, 6.832], [2.391, 7.369, 1.991], [9.432, 9.734, 6.151], [1.52, 5.169, 2.298], [5.487, 10.247, 9.299], [4.682, 7.268, 1.562], [7.525, 8.364, 4.465]]}}, "run_times": ["melt and quenches on learned NEPs in LAMMPS, and an anneal on PET-MAD-S 1.6, 6 runs (106 to 110 atoms): 3,711 to 5,839 s each on 4 vCPUs (AMD EPYC, Intel Xeon).", "r²SCAN+rVV10 relaxation in VASP, 5 runs (106 to 110 atoms): 366 to 942 s each on 16 vCPUs (AMD EPYC).", "r²SCAN response to a field in VASP, with no result: 74 s on 16 vCPUs (AMD EPYC).", "r²SCAN+rVV10 elastic constants in VASP, 5 runs (106 to 110 atoms): 756 to 1,609 s each on 16 vCPUs (AMD EPYC, Intel Xeon).", "HSE06 levels in VASP, 3 runs (106 to 110 atoms): 117 to 150 s each on 16 vCPUs (AMD EPYC).", "r²SCAN optical spectrum in VASP, 3 runs (106 to 110 atoms): 561 to 924 s each on 16 vCPUs (AMD EPYC).", "r²SCAN response to a field in VASP, 2 runs (106 to 110 atoms): 2,113 to 2,523 s each on 16 vCPUs (AMD EPYC).", "r²SCAN+rVV10 force constants in VASP, 2 runs (106 to 110 atoms): 678 to 738 s each on 16 vCPUs (AMD EPYC, Intel Xeon).", "r²SCAN response to a field in VASP (again, by damped steps, as the Born charges had missed their sum rule) (106 atoms): 5,357 s on 16 vCPUs (AMD EPYC)."]}